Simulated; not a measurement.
{"formula": "CsHgF3", "space_group": "Pm-3m", "property": "spin–orbit splittings at the band edges", "method": {"name": "r²SCAN with spin–orbit coupling", "program": "dft", "known_error": "In our tests on 11 semiconductors with no atom heavier than tellurium, r²SCAN's split-off energies were typically 5% under the measured ones (in Carrier and Wei, arXiv:cond-mat/0403409), while its gaps are usually too narrow, and its spin splittings have had only one test against measurement (Sakano et al., arXiv:1205.3005)."}, "notes": ["The bands, and so the gap, were made self-consistent with spin–orbit coupling, with no atom moved.", "The crystal has an inversion, which with time reversal keeps every level twofold, so no band's spins are split.", "The remaining notes are on the crystal's structure and ground state.", "The gap of a halide in r²SCAN is typically 25 to 35% too narrow, by our tests.", "With spin–orbit coupling a gap in r²SCAN is usually too narrow, so it needn't be nearer the real one than the gap without."], "values": {"r²SCAN_gap_without_the_coupling_eV": 1.23, "r²SCAN_gap_with_the_coupling_eV": 1.11, "valence_top_at": "R", "conduction_bottom_at": "Γ", "valence_spin_splitting_meV": 0, "valence_spin_splitting_coefficient_α_eV_Å": 0, "conduction_spin_splitting_meV": 0, "conduction_spin_splitting_coefficient_α_eV_Å": 0}, "structure": {"cell": {"a": 4.586}, "sites": [["Cs", "1a", 0, 0, 0], ["Hg", "1b", 0.5, 0.5, 0.5], ["F", "3c", 0, 0.5, 0.5]], "relaxed_in": "r²SCAN", "starting_structure": "a measured one from the Crystallography Open Database"}, "ground_state": {"method": "r²SCAN", "program": "dft", "energy_above_hull_meV_per_atom": 0, "magnetic_order": "none"}, "notes_on_the_results": {"notes": ["Without the coupling, neither edge is a threefold level that lies clear of the other bands, so no split-off energy is given."]}, "run_times": {"this_property": ["r²SCAN+SOC single point with band energies (5 atoms, 5×5×5 k-mesh, with a search for the band edges over many further k-points): 8 s on 16 vCPUs (AMD EPYC)."]}}